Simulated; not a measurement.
{"formula": "ScPdP", "space_group": "P2_1/m", "property": "band gap", "method": {"name": "HSE06, without phonons or spin–orbit coupling", "program": "dft", "known_error": "In our tests HSE06 closed several narrow gaps, of up to 0.3 eV, and an optical one of 0.75 eV. A zero can also be false where the real crystal has a lower symmetry."}, "caution": "The crystal's structure or ground state is in some doubt; see the notes after the results.", "structure": {"cell": {"a": 6.573, "b": 3.827, "c": 11.286, "beta": 90.33}, "sites": [["Sc", "2e", 0.0364, 0.25, 0.1207], ["Sc", "2e", 0.1615, 0.25, 0.4201], ["Sc", "2e", 0.5393, 0.25, 0.21], ["Pd", "2e", 0.1208, 0.25, 0.7084], ["Pd", "2e", 0.5036, 0.25, 0.5926], ["Pd", "2e", 0.6448, 0.25, 0.9574], ["P", "2e", 0.2444, 0.25, 0.9157], ["P", "2e", 0.7568, 0.25, 0.4175], ["P", "2e", 0.756, 0.25, 0.7505]], "relaxed_in": "r²SCAN", "starting_structure": "a calculated one from the Alexandria database"}, "values": {"band_gap_eV": 0.0}, "ground_state": {"method": "r²SCAN", "program": "dft", "energy_above_hull_meV_per_atom": 8, "band_gap_eV": 0.0, "magnetic_order": "none"}, "notes_on_the_results": {"notes": ["The valence and conduction bands overlap, by at least 0.31 eV.", "The remaining notes are on the crystal's structure and ground state.", "The crystal lies 8 meV per atom above another structure of this formula, one built by analogy with a form of ScPtP, in space group Pnma."]}, "run_times": {"this_property": ["HSE06 single point with band energies (18 atoms, 48 k-points, bands at 8 k-points): 68 s on 16 vCPUs (Intel Xeon)."]}}